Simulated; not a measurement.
{"formula": "SrFe2F6", "space_group": "C2/m", "property": "magnetic ordering temperature, exchange couplings and magnons", "method": {"name": "r²SCAN+U (U = 2.5 eV on Fe) fit to collinear orders' energies, with a classical Monte Carlo", "program": "The DFT code and UppASD 6.0.2", "known_error": "On oxides and fluorides with a U it was mostly too low, and came within a quarter of the measured ordering temperature for 7 of 9 in our first test but only 1 of 11 in a second, where it gave 0.1 to 2 times the measured one, and it was far too high for a ferromagnetic iodide."}, "notes": ["These values belong to the calculated collinear order, which may well not be the real one, and another order would have others.", "The couplings are from the energies of collinear orders, with the relaxed crystal held. 16 runs were made, in cells of up to 18 atoms. The k-meshes have 36 to 72 points.", "The model leaves out anisotropy, which can hold a collinear order against a small gain.", "The Curie–Weiss temperature is much rougher than an ordering temperature, and can have the wrong sign where couplings compete.", "A coupling's neighbours are the number of such pairs that an atom of its first site has, on average.", "With the same couplings, quantum spins S would have mean-field and Curie–Weiss temperatures (S + 1)/S times as large as these classical ones.", "With a U the couplings and magnons may still be too strong. Classical spins order too low, which can hide that in the temperature.", "The remaining notes are on the crystal's structure and ground state.", "In our tests on five chlorides and bromides, the gap in r²SCAN with a U was up to 1.5 eV too narrow. We have tested no fluoride, whose gap may be several eV too narrow.", "r²SCAN+U can choose the wrong magnetic order, or give one to a crystal that really has none."], "caution": "Some of these results are doubtful; see the notes after them.", "structure": {"cell": {"a": 10.502, "b": 4.144, "c": 7.421, "beta": 120.88}, "sites": [["Sr", "2a", 0, 0, 0], ["Fe", "4i", 0.1758, 0, 0.5911], ["F", "4i", 0.0166, 0, 0.6858], ["F", "4i", 0.2759, 0, 0.3984], ["F", "4i", 0.3495, 0, 0.8787]], "relaxed_in": "r²SCAN+U (U = 2.5 eV on Fe)", "starting_structure": "a calculated one from the Alexandria database"}, "values": {"neel_temperature_K": null, "mean_field_temperature_K": null, "curie_weiss_temperature_K": -14, "model_keeps_the_order": false, "magnon_bandwidth_meV": null, "mean_spins_with_what_they_induce_μB": {"Fe": 4.0}, "chief_couplings": [{"pair": "Fe–Fe", "distance_Å": 3.21, "neighbours": 1, "spins": "opposed", "J_meV": 0.09}, {"pair": "Fe–Fe", "distance_Å": 3.27, "neighbours": 2, "spins": "half opposed", "J_meV": 0.49}, {"pair": "Fe–Fe", "distance_Å": 4.14, "neighbours": 2, "spins": "opposed", "J_meV": -2.32}, {"pair": "Fe–Fe", "distance_Å": 5.24, "neighbours": 2, "spins": "parallel", "J_meV": -0.01}, {"pair": "Fe–Fe", "distance_Å": 5.65, "neighbours": 4, "spins": "half opposed", "J_meV": 0.0}, {"pair": "Fe–Fe", "distance_Å": 6.39, "neighbours": 1, "spins": "opposed", "J_meV": -0.05}]}, "ground_state": {"method": "r²SCAN+U", "program": "dft", "energy_above_hull_meV_per_atom": 49, "magnetic_order": "antiferromagnetic"}, "notes_on_the_results": {"notes": ["They are fitted to E = −Σ J e·e over pairs of unit vectors, so a positive J favours parallel spins. There are 7 couplings, out to 6.4 Å, which take in those of longer bonds. Of the couplings, 1 is too small to tell from none, and taken as none. The fit misses the energies by 0.00 meV per spin, where those energies span 5.3 meV per spin.", "All of one atom's couplings add up to: Fe +4.58 meV. In such a sum each counts as positive where it favours this order. In the model, parallel spins lie 4.1 meV per spin above this order, with the structure held.", "Cooled in UppASD, the model ends in a spiral or canted state, 0.11 meV per spin below this order. That gain is 4.4% of the cooled state's energy. In that state the Fe–Fe pairs at 3.27 Å that are opposed in this order have a mean cosine of +0.72, and the Fe–Fe pairs at 3.27 Å that are parallel in this order have a mean cosine of −0.66.", "In a classical Monte Carlo (UppASD) the cooled state orders at 3.6 K, against 19 K in mean field. Since that state isn't the collinear order that was calculated, neither of its temperatures is given as a value. Many other orders have almost the same energy, and the order in which the simulated sample began may only be frozen in, so the Monte Carlo's figure is an upper bound."]}, "run_times": {"this_property": ["r²SCAN+U single point, 5 runs (18 atoms, 36 k-points, spin-polarised): 9 to 11 s each on 16 vCPUs (AMD EPYC), summing to 50 s.", "r²SCAN+U single point, 11 runs (spin-polarised): from 14 s (9 atoms, 72 k-points) to 30 s (18 atoms, 36 k-points) on 4 vCPUs (AMD EPYC), summing to 4.2 min.", "UppASD, classical Heisenberg Monte Carlo temperature scan with the model's ground state (4 spins and 24 couplings per cell, supercells of some thousands of spins): 3.6 min on 16 vCPUs (AMD EPYC).", "Together these used 88 vCPU-minutes."]}}